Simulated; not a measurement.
{"formula": "TiMnGa", "space_group": "P6_3/mmc", "property": "electric field gradients and quadrupole couplings", "method": {"name": "r²SCAN", "program": "dft", "known_error": "In our tests on 74 crystals, none a known magnet or with a U, 83 quadrupole couplings lay typically 10% from the measured ones, but small ones can be far off, and in four salts with nearly degenerate d orbitals Fe's Mössbauer splittings were mostly 1.6 to 3 times too large."}, "notes": ["The gradients are for atoms at rest. Vzz is the tensor's principal value of largest size. A coupling is the size of eQVzz/h, for the isotope's tabulated quadrupole moment Q (Stone, IAEA, INDC(NDS)-0833, 2021).", "The gradients are those of the magnetic state, whose order, uneven filling of the orbitals or slight distortion can give a site a gradient or an asymmetry that the structure's symmetry forbids. Where it makes a site's atoms differ, the largest is given. An NQR line leaves out the hyperfine field of that order, which would split it.", "The remaining notes are on the crystal's structure and ground state.", "r²SCAN can give a metal moments that are too large, or that the real one lacks, and can choose the wrong order.", "r²SCAN's large moments on Mn made several metals' volumes over 5% too large in our tests."], "caution": "Some of these results are doubtful; see the notes after them.", "values": {"sites": {"Ti": {"Vzz_1e21_V_per_m2": -1.45, "asymmetry": 0.0, "isotope": "49Ti", "quadrupole_coupling_size_MHz": 8.67, "highest_NQR_line_MHz": 1.86}, "Mn": {"Vzz_1e21_V_per_m2": 6.37, "asymmetry": 0.0, "isotope": "55Mn", "quadrupole_coupling_size_MHz": 50.8, "highest_NQR_line_MHz": 15.2}, "Ga": {"Vzz_1e21_V_per_m2": 7.72, "asymmetry": 0.0, "Vzz_axis": "along c (towards a neighbouring Mn)", "isotope": "69Ga", "quadrupole_coupling_size_MHz": 31.9, "highest_NQR_line_MHz": 16.0}}}, "structure": {"cell": {"a": 4.362, "c": 5.471}, "sites": [["Ti", "2a", 0, 0, 0], ["Mn", "2c", "1/3", "2/3", 0.25], ["Ga", "2d", "1/3", "2/3", 0.75]], "relaxed_in": "r²SCAN", "starting_structure": "a calculated one from the Alexandria database"}, "ground_state": {"method": "r²SCAN", "program": "dft", "energy_above_hull_meV_per_atom": 0, "magnetic_order": "ferrimagnetic"}, "notes_on_the_results": {"notes": ["By Löwdin's projections, Ga's p orbital along the axis of Vzz holds 0.87 electrons, and the two across it 1.03 each on average. These counts move charge from anions to cations, so they compare only between sites with like neighbours, and to about 0.03 electron. In our tests an imbalance of under 0.2 electron followed the gradient poorly.", "At Ti and Mn, a coarser mesh of k-points may change the gradient by up to a quarter, or by 0.04 × 10²¹ V/m² where it is small."]}, "run_times": {"this_property": ["r²SCAN single point with electric field gradients, 2 runs (6 atoms, spin-polarised): 23 s (2,700 k-points) and 34 s (5,415 k-points) on 16 vCPUs (AMD EPYC).", "r²SCAN single point (6 atoms, 1,296 k-points, spin-polarised): 54 s on 4 vCPUs (AMD EPYC).", "Together these used 19 vCPU-minutes."]}}